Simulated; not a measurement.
{"formula": "Ti5AuIn4", "space_group": "P4/mmm", "property": "Bader charges", "method": {"name": "r²SCAN, with Bader's analysis of the density", "program": "our DFT code", "known_error": "In our tests on over 100 crystals, our DFT code's and VASP's mean charges of an element differed by 0.01 e in the median, and by about 0.3 e at most, in perchlorates, where our DFT code's match a calculation with all the electrons."}, "notes": ["Sites are numbered by element in the order of the structure's list, and are given only where an element's atoms differ by 0.05 e or more.", "A Bader charge is not an oxidation state: in a salt it's usually smaller, and in an alloy it also counts how the atoms share the space.", "Our own script averages the atoms' charges, and gives any maximum of the density on a bond between two like atoms of a non-metal or metalloid to those atoms.", "Electrons between the atoms, as in an electride, count as an atom's unless the density has a maximum there.", "The values leave out spin–orbit coupling.", "The remaining notes are on the crystal's structure and ground state.", "r²SCAN can give a metal moments that are too large, or that the real one lacks, and can choose the wrong order."], "caution": "The crystal's structure or ground state is in some doubt; see the notes after the results.", "values": {"mean_charges_e": {"Ti": 0.97, "Au": -1.42, "In": -0.86}, "charges_of_unlike_sites_e": {"Ti1": 0.85, "Ti2": 0.85, "Ti3": 1.16}, "mean_basin_volumes_Å3": {"Ti": 13.3, "Au": 23.4, "In": 24.1}}, "structure": {"cell": {"a": 2.975, "c": 21.036}, "sites": [["Ti", "1a", 0, 0, 0], ["Ti", "2g", 0, 0, 0.2034], ["Ti", "2g", 0, 0, 0.4091], ["Au", "1d", 0.5, 0.5, 0.5], ["In", "2h", 0.5, 0.5, 0.1018], ["In", "2h", 0.5, 0.5, 0.3054]], "relaxed_in": "r²SCAN", "starting_structure": "a calculated one from the Alexandria database"}, "ground_state": {"method": "r²SCAN", "program": "our DFT code", "energy_above_hull_meV_per_atom": 18, "magnetic_order": "antiferromagnetic", "kind_of_order_is_decided_in_this_method": false}, "notes_on_the_results": {"notes": ["The remaining notes are on the crystal's structure and ground state.", "The magnetic order is undecided, since the lowest states are too close to rank with confidence."]}, "run_times": {"this_property": ["Our DFT code, r²SCAN single point with Bader charges (20 atoms, 288 k-points, spin-polarised): 95 s on 16 vCPUs (AMD EPYC)."]}}